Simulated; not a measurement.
{"formula": "Ba2NiAu", "space_group": "Amm2", "property": "plasma frequency and Fermi velocity", "method": {"name": "r²SCAN", "program": "The DFT code and BoltzTraP2 26.3.1", "known_error": "In our tests on 28 metals, its plasma frequencies missed the measured ones by 13% in the median and were mostly too high, most of all in the magnets Fe and FeSn, at 1.7 and 2.6 times the measured."}, "notes": ["BoltzTraP2 interpolated the bands from 268 irreducible k-points. The sums over the Fermi surface are at 300 K, without spin–orbit coupling. The plasma frequency is Drude's, unscreened. All electrons are taken to have one mean free path λ, which isn't calculated. Correlations that make electrons heavier are left out."], "values": {"plasma_frequency_eV": 3.31, "rms_fermi_velocity_1e5_m_per_s": 4.39, "resistivity_times_mean_free_path_1e-16_ohm_m2": 21.4, "lowest_plasma_frequency_eV": 2.42, "highest_plasma_frequency_eV": 4.07, "resistivity_times_mean_free_path_along_best_axis_1e-16_ohm_m2": 15.4, "resistivity_times_mean_free_path_along_worst_axis_1e-16_ohm_m2": 35.1}, "structure": {"cell": {"a": 4.614, "b": 4.573, "c": 11.992}, "sites": [["Ba", "2a", 0, 0, 0], ["Ba", "2b", 0.5, 0, 0.2779], ["Ni", "2a", 0, 0, 0.685], ["Au", "2b", 0.5, 0, 0.5786]], "relaxed_in": "r²SCAN", "starting_structure": "a calculated one from the Alexandria database"}, "ground_state": {"method": "r²SCAN", "program": "dft", "energy_above_hull_meV_per_atom": 113, "magnetic_order": "none"}, "notes_on_the_results": {"notes": ["The plasma frequency is 4.07 eV along a, 3.23 along b and 2.42 along c, with a root mean square of 3.31. On their own k-mesh, these sums have 0.69 states per eV and atom at the Fermi level.", "The resistivity times λ is 15.4 × 10⁻¹⁶ Ω m² along a, 21.3 along b and 35.1 along c, with a harmonic mean of 21.4."]}, "run_times": {"this_property": ["r²SCAN single point with band energies, 3 runs (4 atoms, 420 k-points): from 22 s (bands at 320 k-points) to 44 s (bands at 268 k-points) on 4 vCPUs, summing to 1.7 min.", "BoltzTraP2, band interpolation and Boltzmann transport, 2 runs (4 atoms, 4 bands): 5 s (112 irreducible k-points) and 6 s (268 irreducible k-points) on 4 vCPUs (Intel Xeon).", "Together these used 7.7 vCPU-minutes."]}}